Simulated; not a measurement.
{"formula": "CaLaCu", "space_group": "Cmcm", "property": "electric field gradients and quadrupole couplings", "method": {"name": "r²SCAN", "program": "dft", "known_error": "In our tests on 74 crystals, 83 quadrupole couplings of various elements lay typically 10% from the measured ones, and within 25% four times in five, though small ones can be far off."}, "notes": ["The gradients are for atoms at rest. Vzz is the tensor's principal value of largest size. A coupling is the size of eQVzz/h, for the isotope's tabulated quadrupole moment Q (Stone, IAEA, INDC(NDS)-0833, 2021)."], "caution": "Some of these results are doubtful; see the notes after them.", "values": {"sites": {"Ca": {"Vzz_1e21_V_per_m2": 1.71, "asymmetry": 0.71, "isotope": "43Ca", "quadrupole_coupling_size_MHz": 1.68, "highest_NQR_line_MHz": 0.342}, "La": {"Vzz_1e21_V_per_m2": -7.92, "asymmetry": 0.1, "isotope": "139La", "quadrupole_coupling_size_MHz": 39.4, "highest_NQR_line_MHz": 8.44}, "Cu": {"Vzz_1e21_V_per_m2": 5.47, "asymmetry": 0.2, "Vzz_axis": "along a", "isotope": "63Cu", "quadrupole_coupling_size_MHz": 29.1, "highest_NQR_line_MHz": 14.7}}}, "structure": {"cell": {"a": 3.898, "b": 21.457, "c": 4.449}, "sites": [["Ca", "4c", 0, 0.1921, 0.25], ["La", "4c", 0, 0.4269, 0.25], ["Cu", "4c", 0, 0.0347, 0.25]], "relaxed_in": "r²SCAN", "starting_structure": "a calculated one from the Alexandria database"}, "ground_state": {"method": "r²SCAN", "program": "dft", "energy_above_hull_meV_per_atom": 19, "magnetic_order": "none"}, "notes_on_the_results": {"notes": ["By Löwdin's projections, Cu's d orbitals hold 9.68 electrons, and dxy + dx²−y² − (dxz + dyz)/2 − dz² is 0.00, with z along the axis of Vzz. These counts move charge from anions to cations, so they compare only between sites with like neighbours, and to about 0.03 electron. A positive imbalance makes Vzz more positive, but uneven p orbitals, which aren't counted, often outweigh it.", "At Ca and La, a coarser mesh of k-points may change the gradient by up to a quarter, or by 0.04 × 10²¹ V/m² where it is small."]}, "run_times": {"this_property": ["r²SCAN single point with electric field gradients, 2 runs (6 atoms): 12 s (1,120 k-points) and 28 s (2,340 k-points) on 16 vCPUs (AMD EPYC).", "r²SCAN single point (6 atoms, 560 k-points): 34 s on 4 vCPUs (AMD EPYC).", "Together these used 13 vCPU-minutes."]}}